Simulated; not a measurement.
{"formula": "ReH2Br6", "space_group": "P2_1/c", "property": "relaxed structure and formation energy", "method": {"name": "r²SCAN+rVV10", "program": "dft", "known_error": "On molecular and organic crystals with hydrogen in our tests, none with a Hubbard U, it put 14 formation energies 0.1 eV per atom below their measured enthalpies, and made volumes 5% too small, on average. Its competing phases and elements may have used any of our builds. Put on one zero, their energies agreed within 0.13 meV per atom in nine of ten, but about one magnetic run in fifty ended in another state."}, "notes": ["The values with spin–orbit coupling rest on a further run, with no atom moved and the spins started along c. All the others leave it out.", "The hull is built from a list of measured and predicted phases of these elements, in the same method. Most of those were relaxed by a learned potential and then loosely by DFT, which in a few left the potential's cell as it was.", "In our tests the cohesive energies of 22 transition metals missed by 0.4 eV per atom on average, and a compound carries its elements' errors in proportion.", "The formation energy leaves out zero-point energy, which matters with so much hydrogen.", "A label such as Br1 counts that element's sites, in the structure's order.", "The formation energy is relative to hcp Re, H₂ molecules and solid Br₂.", "Our list of phases has no other structure of this formula, so none was compared.", "Its gap is called direct or indirect in the zone of the magnetic cell, which is twice as large as the crystal's primitive cell and folds its bands.", "Without a U, the gap in r²SCAN+rVV10 of a compound with moments on an open d shell can be several times too narrow.", "With spin–orbit coupling a gap in r²SCAN+rVV10 is usually too narrow, so it needn't be nearer the real one than the gap without.", "The magnetic orders were compared without spin–orbit coupling, which is strong on Re, and can change which is lowest.", "r²SCAN+rVV10 can choose the wrong magnetic order, or give one to a crystal that really has none."], "values": {"formation_energy_eV_per_atom": -0.314, "energy_above_hull_meV_per_atom": 21, "cohesive_energy_eV_per_atom": 2.71, "band_gap_eV": 1.5, "gap_is_direct": true, "least_direct_gap_eV": 1.5, "density_g_per_cm3": 5.05, "volume_Å3_per_atom": 24.38, "magnetic_order": "antiferromagnetic", "kind_of_order_is_decided_in_this_method": true, "net_moment_μB_per_formula_unit": 0.0, "formation_energy_with_spin_orbit_eV_per_atom": -0.305, "band_gap_with_spin_orbit_eV": 1.29, "dimensions_of_bonding": 1, "is_polar": false, "nearest_neighbours_Å": {"H–Br": 1.68, "Re–Br": 2.46}, "neighbours": {"Re": "6 Br (2 at 2.46, 2 at 2.54 and 2 at 2.55 Å) [ReBr₆ octahedron]", "H": "2 Br at 1.68 and 1.74 Å (175° apart)", "Br1": "1 Re at 2.46 Å", "Br2": "1 H at 1.74 Å and 1 Re at 2.54 Å", "Br3": "1 H at 1.68 Å and 1 Re at 2.55 Å"}, "lowest_mixture_of_other_formulas": [{"formula": "ReBr4", "space_group": "P2/c", "share_of_atoms": 0.556, "formation_energy_eV_per_atom": -0.393, "structure_is_by_analogy": true}, {"formula": "HBr", "space_group": "Cmc2_1", "share_of_atoms": 0.444, "formation_energy_eV_per_atom": -0.264, "structure_is_from": "the Materials Project"}], "energy_above_that_mixture_meV_per_atom": 21}, "structure": {"cell": {"a": 5.832, "b": 6.59, "c": 12.665, "beta": 115.61}, "sites": [["Re", "2a", 0, 0, 0], ["H", "4e", 0.4311, 0.2247, 0.9218], ["Br", "4e", 0.0622, 0.6621, 0.3395], ["Br", "4e", 0.2551, 0.1918, 0.4945], ["Br", "4e", 0.4012, 0.6641, 0.6532]], "relaxed_in": "r²SCAN+rVV10", "before_relaxation": {"source": "a calculated one from the Alexandria database", "space_group": "P2_1/c", "cell": {"a": 5.96, "b": 7.149, "c": 13.6, "beta": 114.97}, "sites": [["Re", "2a", 0, 0, 0], ["H", "4e", 0.427, 0.2014, 0.9208], ["Br", "4e", 0.0592, 0.6681, 0.3537], ["Br", "4e", 0.2433, 0.2167, 0.4824], ["Br", "4e", 0.3973, 0.6407, 0.6458]]}}, "notes_on_the_results": {"notes": ["DFT reaches this structure both by itself and after a learned potential has taken the relaxation's first steps. No distortion of lower symmetry was looked for, except any that an order of spins or orbitals brings, so the crystal may be unstable against one.", "The strongest bonds, judged by their lengths, form chains, and the shortest contact between those is H–Br at 3.40 Å. Between atoms other than H it is Br–Br at 3.72 Å."]}, "run_times": {"relaxation_and_ground_state": ["The learned potential PET-MAD, first guess at the structure, which DFT may not use (18 atoms): 15 s on 4 vCPUs (Intel Xeon).", "r²SCAN+rVV10 single point, 16 runs (spin-polarised): from 5 s (18 atoms, 18 k-points, light settings) to 25 s (36 atoms, 20 k-points, light settings) on 16 vCPUs (Intel Xeon), summing to 3.4 min.", "r²SCAN+rVV10 single point, 4 runs (18 atoms): from 10 s (18 k-points, light settings) to 28 s (16 k-points, spin-polarised) on 4 vCPUs (Intel Xeon), summing to 67 s.", "r²SCAN+rVV10 relaxation, 5 runs (spin-polarised): from 7 s (18 atoms, 18 k-points, 5 steps) to 92 s (36 atoms, 48 k-points, 5 steps) on 16 vCPUs, summing to 2.5 min.", "r²SCAN+rVV10 single point with band energies, 3 runs (36 atoms, spin-polarised): from 14 s (9 k-points, bands at 11 k-points) to 1.9 min (48 k-points, bands at 39 k-points) on 16 vCPUs (Intel Xeon), summing to 3.6 min.", "r²SCAN+rVV10+SOC single point with band energies, 2 runs (36 atoms, 9 k-points): 59 s (bands at 11 k-points) and 93 s (with a search for the band edges over many further k-points) on 16 vCPUs (Intel Xeon).", "Together these used 3.3 vCPU-hours."]}}